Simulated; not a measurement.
{"material": "amorphous Al₃₉Hf₂₅Sr₂₁Y₁₅ oxide", "nominal_atomic_percent": {"Al": 15.48, "Hf": 9.92, "O": 60.32, "Sr": 8.33, "Y": 5.95}, "how_its_cells_were_made": "The learned potential PET-MAD-S 1.6 cooled 6 melts of about 101 atoms (starting temperature 4100 to 4400 K) at 90 to 98 K/ps, with its pressure corrected to DFT's, to 45% of their starting temperature, and then to 300 K in a few ps. VASP, in r²SCAN+rVV10 without spin, then relaxed each glass's atoms and volume at 0 K. Springs kept the hot anions from pairing. So fast a quench leaves more disorder than a real glass has, and the composition may really crystallise or unmix.", "cell": "Number 5 of 6. One cell's values scatter about the glass's.", "atoms_in_the_cell": {"Al": 16, "Hf": 10, "O": 62, "Sr": 9, "Y": 6}, "structure": {"method": "A learned potential's quench, last relaxed in r²SCAN+rVV10 by our DFT code.", "cubic_cell_side_angstrom": 11.22, "positions_angstrom": {"Al": [[1.28, 5.52, 0.22], [8.72, 3.93, 2.24], [3.9, 10.57, 9.97], [0.17, 3.85, 8.78], [10.64, 6.08, 7.06], [2.21, 8.16, 9.75], [5.04, 0.01, 1.57], [7.24, 9.3, 1.09], [2.79, 6.07, 2.77], [8.73, 5.72, 9.21], [10.18, 1.04, 6.48], [4.11, 4.5, 0.27], [11.09, 5.56, 3.04], [9.68, 1.55, 0.55], [2.88, 1.77, 2.15], [4.03, 6.1, 5.52]], "Hf": [[1.89, 0.71, 7.46], [6.87, 10.66, 6.29], [2.42, 9.56, 1.78], [0.55, 10.58, 10.52], [8.57, 2.39, 8.82], [3.77, 8.84, 6.98], [9.11, 8.53, 3.89], [6.62, 6.02, 0.81], [8.25, 10.51, 9.28], [7.29, 6.12, 6.22]], "O": [[1.16, 4.24, 10.22], [1.99, 1.86, 3.63], [9.28, 5.41, 6.17], [4.29, 5.88, 3.75], [0.62, 1.12, 5.92], [7.73, 2.84, 3.27], [7.75, 10.05, 4.63], [7.73, 7.39, 4.74], [4.62, 1.42, 2.54], [2.35, 10.12, 6.54], [2.38, 7.77, 2.67], [10.58, 7.2, 3.48], [11.18, 1.27, 10.87], [5.37, 6.95, 6.33], [5.02, 5.92, 10.68], [4.69, 9.93, 8.54], [9.96, 9.76, 10.04], [1.07, 9.28, 8.99], [8.52, 1.06, 10.41], [10.14, 11.16, 7.82], [6.25, 7.88, 1.45], [0.64, 4.88, 7.43], [9.45, 1.2, 4.89], [7.37, 6.08, 8.17], [9.67, 4.15, 9.21], [11.17, 5.6, 1.3], [6.76, 10.9, 1.72], [6.31, 1.09, 5.32], [10.07, 4.17, 3.44], [7.83, 5.42, 2.25], [3.06, 9.26, 10.88], [9.55, 2.58, 7.07], [2.98, 7.53, 5.59], [3.02, 3.13, 1.12], [0.56, 9.48, 0.88], [7.42, 0.74, 7.96], [4.82, 0.32, 11.07], [3.97, 3.46, 9.98], [5.18, 9.73, 5.81], [1.04, 2.35, 8.42], [1.28, 6.92, 10.43], [3.7, 4.59, 6.3], [6.78, 4.31, 5.62], [9.98, 6.82, 8.57], [5.59, 4.22, 1.24], [8.1, 6.32, 10.73], [0.04, 7.54, 6.36], [3.34, 1.63, 6.66], [2.26, 0.44, 1.13], [2.41, 0.27, 9.47], [1.76, 10.19, 3.57], [1.48, 5.39, 3.76], [2.84, 5.58, 1.07], [10.54, 9.72, 4.64], [4.3, 9.93, 2.44], [3.36, 7.59, 8.55], [7.21, 9.45, 10.56], [7.99, 9.34, 7.65], [6.96, 3.29, 9.01], [9.78, 0.76, 2.11], [8.7, 8.96, 2.0], [8.9, 3.09, 0.74]], "Sr": [[10.16, 7.66, 0.4], [6.24, 2.34, 11.11], [5.5, 3.64, 3.55], [5.93, 7.69, 9.28], [5.41, 2.81, 7.18], [3.76, 0.22, 4.66], [5.52, 8.2, 3.79], [3.0, 5.22, 8.57], [1.68, 3.5, 5.46]], "Y": [[10.46, 8.93, 7.79], [1.11, 8.27, 4.57], [2.17, 2.24, 10.54], [0.15, 0.46, 3.7], [8.8, 3.46, 5.16], [7.91, 0.67, 3.38]]}}, "density": {"method": "The volume that VASP's r²SCAN+rVV10 gave after the learned potential's quench.", "known_error": "It was 4% from the measured density (root mean square) in 45 oxide glasses and dense films.", "g_per_cm3": 5.33}, "thermal_conductivity": {"method": "Calculated by the harmonic theory of Allen and Feldman, in r²SCAN+rVV10 without spin, by our plane-wave PAW DFT code. That relaxed the cell's atoms again at its volume, to 0.003 eV/Å, and found its force constants by perturbation theory, at 500 eV and Γ. They were interpolated to 4×4×4 wavevectors, with the long-ranged forces of the Born charges. A mode's diffusivity sums its couplings to the others by the heat flux, and we gave that sum's delta function a Gaussian's standard deviation of 1.1 meV, which is four spacings of the lower half of the modes. The modes have Bose–Einstein statistics, and the structure is frozen at every temperature. Anharmonicity, the long free paths of sound waves, any electrons' heat and a film's interfaces are left out.", "known_error": "It usually reads low, and it failed its check on films. For about 55 bulk oxide glasses at room temperature, it gave a median 0.8 of the measured value, and 0.65 to 1.1 for eight in ten. About a quarter of those were measured as diffusivities, which we multiplied by our own heat capacities. For 19 oxide and nitride films the median was 0.8 too, but that range was 0.5 to 1.6, and it predicted the changes between one laboratory's films no better than assuming none. In–Zn and In–Ga–Zn oxides read 0.45 to 0.75, and no oxide of Hf or Zr could be checked. Other temperatures are nearly unchecked, and the cold values can be much lower still, as Si₃N₄'s was at 100 K.", "at_300_k_w_per_m_k": 0.721, "along_x_y_and_z_at_300_k_w_per_m_k": [0.667, 0.754, 0.741], "by_temperature_w_per_m_k": {"100 K": 0.38, "150 K": 0.512, "200 K": 0.605, "250 K": 0.672, "300 K": 0.721, "400 K": 0.784, "500 K": 0.82, "600 K": 0.842}}, "dielectric_response": {"method": "Perturbation theory in r²SCAN+rVV10 by our DFT code, on a shifted 2×2×2 mesh, with the ions' part from the harmonic modes at Γ. One soft mode can dominate that part in a cell.", "known_error": "These weren't themselves checked against measurements. In 356 oxide cells both constants were a median 2% above those of a method in VASP, whose static constant erred by about 25% against measured oxides. That one was 1.6 to 1.8 times too high for five of nine films with much La or Zr, and only 0.4 to 0.6 of the four highest measured constants, those of Nb₂O₅, SrTa₂O₆, LaLuO₃ and a bismuth borate.", "electronic_dielectric_constant": 3.31, "static_dielectric_constant": 12.9, "mean_born_charges_e": {"Al": 2.69, "Hf": 4.35, "O": -2.11, "Sr": 2.51, "Y": 3.58}}, "run_times": ["r²SCAN+rVV10 relaxation, perturbation theory with a field and Allen–Feldman sums in our DFT code (103 atoms): 581 s on 16 vCPUs (AMD EPYC)."]}